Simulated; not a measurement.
{"formula": "Sr3Ge2B6O16", "space_group": "P-1", "property": "point defect", "of": {"defect": "N on O's site", "site": ["O", "2i", 0.2935, 0.9639, 0.6885]}, "method": {"name": "DD-RSH-CAM supercell at one k-point, with the atoms held where r²SCAN left them after a search in PBEsol, and corrected for its size", "program": "VASP 6.6.1, with our DFT code for the band gap and the permittivities, and pydefect 0.10.1 for the correction", "known_error": "Four deep acceptors' levels were 0.4 to 1.2 eV deeper than measured."}, "notes": ["Only the nearest neighbours are listed, so longer bonds may be left out.", "In our tests on nine oxides of Zn, Cd or main-group metals, DD-RSH-CAM's gap was always wider than the measured one, by 0.7 eV on average. So this gap may be too wide, and levels may lie nearer one edge or both than is given.", "The remaining notes are on the crystal's structure and ground state.", "The gap in r²SCAN is typically 20 to 30% too narrow, by our tests."], "caution": "Some of these results are doubtful; see the notes after them.", "structure": {"cell": {"a": 5.005, "b": 7.343, "c": 8.483, "alpha": 76.49, "beta": 77.2, "gamma": 89.74}, "sites": [["Sr", "1a", 0, 0, 0], ["Sr", "2i", 0.0967, 0.593, 0.7575], ["Ge", "2i", 0.2991, 0.1856, 0.553], ["B", "2i", 0.2707, 0.7422, 0.3042], ["B", "2i", 0.46, 0.3117, 0.9606], ["B", "2i", 0.4611, 0.0903, 0.2409], ["O", "2i", 0.0293, 0.3074, 0.6406], ["O", "2i", 0.1869, 0.3216, 0.9883], ["O", "2i", 0.266, 0.1827, 0.3535], ["O", "2i", 0.2935, 0.9639, 0.6885], ["O", "2i", 0.3312, 0.9347, 0.2043], ["O", "2i", 0.3748, 0.6112, 0.1974], ["O", "2i", 0.3871, 0.704, 0.454], ["O", "2i", 0.409, 0.7719, 0.9147]], "relaxed_in": "r²SCAN", "starting_structure": "a measured one from the Crystallography Open Database"}, "values": {"host_band_gap_eV": 8.95, "stable_charges": [1, 0, -1], "transition_levels": [{"charges": "+1/0", "above_valence_band_eV": 2.66, "below_conduction_band_eV": 6.29}, {"charges": "0/-1", "above_valence_band_eV": 4.23, "below_conduction_band_eV": 4.72}]}, "ground_state": {"method": "r²SCAN", "program": "our DFT code", "energy_above_hull_meV_per_atom": 0, "magnetic_order": "none"}, "notes_on_the_results": {"notes": ["Charges from +1 to −1 were calculated, in a supercell of 108 atoms whose images lie 10.2 Å apart. There, at one mean-value k-point, away from Γ, VASP relaxed twelve defect structures with PBEsol, and then, with r²SCAN, the best at each charge that the defect held. A relaxation stops, often at its first step in the second functional, once it is predicted to gain under 4 meV more in the first or 8 meV in the second, and that gain is counted. One that runs out of steps may have up to 50 meV left. The size correction (after Kumagai and Oba) uses a static permittivity of 7.4 to 9.2 by axis. Of three sites it is on the one that is lowest at a charge of −1, by 0.72 and 1.45 eV in PBEsol. Its other charges were started only there, and on another site its levels may differ. Of the eight sites that O has, only three were calculated.", "VASP then ran DD-RSH-CAM on three of the defect's structures and on the perfect cell, with the atoms held. Those are the states that were stable in r²SCAN or might become so, and the hybrid hasn't tested any other charge. The valence-band top is the perfect cell's highest level, moved by r²SCAN's step from its k-point to the true top, and the gap of 9.0 eV is DD-RSH-CAM's by our DFT code. DD-RSH-CAM's share of exact exchange falls from 100% at short range to 34% at long range, which is the inverse of the crystal's electronic permittivity, and is half way between at 0.3 Å.", "As the Fermi level rises through the gap, the defect's charge goes from +1 to 0, then −1. (+1/0) lies 2.66 eV above the valence-band top and 6.29 eV below the conduction-band bottom. (0/−1) lies 4.23 eV above the valence-band top and 4.72 eV below the conduction-band bottom.", "Counting from the valence-band top, the study from r²SCAN's energies, in HSE06's gap of 6.6 eV, has (+1/0) at 1.25 eV; (0/−1) at 2.47 eV. That puts (+1/0) 5.36 eV and (0/−1) 4.14 eV below HSE06's conduction-band bottom.", "At a charge of −1, it has 1 B at 1.52 Å and 2 Ge at 1.78 to 2.13 Å, where O had 1 B at 1.50 Å and 1 Ge at 1.76 Å, and lies 0.6 Å off the site. At a charge of 0, with one unpaired electron and 77% of the atoms' spin on one N, it has 1 B at 1.53 Å and 1 Ge at 1.83 Å, where O had 1 B at 1.50 Å and 1 Ge at 1.76 Å. At a charge of +1, it has 1 B at 1.50 Å, 1 O at 1.57 Å and 1 Ge at 1.86 Å, where O had 1 B at 1.50 Å and 1 Ge at 1.76 Å, and lies 0.5 Å off the site.", "At a charge of +1, DD-RSH-CAM leaves a force of 1.2 eV/Å, net of any in the perfect cell, on an atom, so that state might gain up to some tenths of an eV by relaxing."]}, "run_times": {"this_property": ["Our DFT code, r²SCAN DFPT permittivity and Born charges with their ground state (27 atoms, 36 k-points, further k-points of its own for the field's response): 20 s on 16 vCPUs (AMD EPYC).", "Our DFT code, RPA@r²SCAN dielectric matrix at one q-point with its ground state (27 atoms, 2 k-points, 1,232 empty bands, 150 eV screening cutoff): 34 s on 16 vCPUs (Intel Xeon).", "Our DFT code, DD-RSH-CAM single point (27 atoms, 24 k-points): 83 s on 16 vCPUs (Intel Xeon).", "Our DFT code, DD-RSH-CAM's screened stand-in single point with band energies (27 atoms, 24 k-points, bands at 1 k-point): 1.8 min on 16 vCPUs (Intel Xeon).", "Our DFT code, r²SCAN single point (27 atoms, 36 k-points): 20 s on 4 vCPUs (Intel Xeon).", "Our DFT code, HSE06 single point with band energies (27 atoms, 24 k-points, bands at 1 k-point): 2.9 min on 16 vCPUs (Intel Xeon).", "Our DFT code, r²SCAN single point with band energies (27 atoms, 72 k-points, bands at 4 k-points): 16 s on 16 vCPUs (Intel Xeon).", "Our DFT code, r²SCAN DFPT Γ-point phonons, permittivity and Born charges with their ground state (27 atoms, 36 k-points, further k-points of its own for the field's response): 73 s on 16 vCPUs (AMD EPYC).", "pydefect, finite-size charge corrections, 13 runs: 2 to 3 s each on 4 vCPUs, summing to 33 s.", "Its runs, timed or not, include those on the perfect crystal, and the semilocal search for the defect's structures."]}}